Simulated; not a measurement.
{"formula": "CaCrF5", "space_group": "P2_1/c", "property": "infrared spectrum", "method": {"name": "r²SCAN+U (U = 1 eV on Cr), from the harmonic vibrations at Γ and the Born charges, with those charges from Berry phases, and with the electronic permittivity in HSE06", "program": "dft", "known_error": "In our tests of r²SCAN on 200 measured infrared and Raman lines of 41 crystals, half of the frequencies were within 1.6% and nine in ten within 7%, soft ones worst, but no intensity was compared with a measurement; none of those tests was on a magnet."}, "notes": ["In our tests HSE06's electronic permittivity was 5% below the measured one in MnO, and 7 to 25% below PBEsol+U's in four oxides.", "By symmetry, the optical modes are 21Ag + 21Bg, seen in Raman spectra alone; and 20Au + 19Bu, seen in infrared spectra alone.", "Only a few kinds of bond are examined in naming a mode's motion, so it may also stretch others.", "The lines are at their harmonic, transverse frequencies. Stability away from Γ wasn't calculated. Intensities are areas, averaged over directions and for a mole of the formula as it's written. A relative one has the largest as 100, and is null where symmetry forbids the line. Brackets give the direction of the field that is absorbed. Only the main shares of the kinetic energy are given.", "The remaining notes are on the crystal's structure and ground state.", "In our tests on five chlorides and bromides, the gap in r²SCAN with a U was up to 1.5 eV too narrow. We have tested no fluoride, whose gap may be several eV too narrow.", "r²SCAN+U can choose the wrong magnetic order, or give one to a crystal that really has none."], "caution": "Some of these results are doubtful; see the notes after them.", "values": {"infrared_active_lines": 39, "strongest_line_cm-1": 562, "its_intensity_km_per_mol": 413, "total_intensity_km_per_mol": 2338, "highest_polar_longitudinal_frequency_cm-1": 694, "lines": [{"frequency_cm-1": 53, "symmetry": "Bg", "relative_intensity": null, "raman_active": true, "kinetic_energy": "F 94%"}, {"frequency_cm-1": 63, "symmetry": "Au (∥ b)", "relative_intensity": 1, "raman_active": false, "kinetic_energy": "F 95%"}, {"frequency_cm-1": 70, "symmetry": "Ag", "relative_intensity": null, "raman_active": true, "kinetic_energy": "F 93%"}, {"frequency_cm-1": 84, "symmetry": "Bu (⊥ b)", "relative_intensity": 0, "raman_active": false, "kinetic_energy": "F 93%"}, {"frequency_cm-1": 90, "symmetry": "Ag", "relative_intensity": null, "raman_active": true, "kinetic_energy": "F 68%, Cr 32%"}, {"frequency_cm-1": 98, "symmetry": "Bg", "relative_intensity": null, "raman_active": true, "kinetic_energy": "F 74%"}, {"frequency_cm-1": 101, "symmetry": "Au (∥ b)", "relative_intensity": 0, "raman_active": false, "kinetic_energy": "F 95%"}, {"frequency_cm-1": 109, "symmetry": "Ag", "relative_intensity": null, "raman_active": true, "kinetic_energy": "F 83%, Cr 16%"}, {"frequency_cm-1": 111, "symmetry": "Bg", "relative_intensity": null, "raman_active": true, "kinetic_energy": "F 72%"}, {"frequency_cm-1": 117, "symmetry": "Au (∥ b)", "relative_intensity": 0, "raman_active": false, "kinetic_energy": "Ca 53%, F 47%"}, {"frequency_cm-1": 126, "symmetry": "Ag", "relative_intensity": null, "raman_active": true, "kinetic_energy": "F 48%, Cr 28%, Ca 24%"}, {"frequency_cm-1": 127, "symmetry": "Bu (⊥ b)", "relative_intensity": 1, "raman_active": false, "kinetic_energy": "F 92%"}, {"frequency_cm-1": 141, "symmetry": "Bu (⊥ b)", "relative_intensity": 9, "raman_active": false, "kinetic_energy": "F 65%, Ca 29%"}, {"frequency_cm-1": 144, "symmetry": "Au (∥ b)", "relative_intensity": 0, "raman_active": false, "kinetic_energy": "F 76%, Ca 16%"}, {"frequency_cm-1": 146, "symmetry": "Bg", "relative_intensity": null, "raman_active": true, "kinetic_energy": "F 75%, Ca 21%"}, {"frequency_cm-1": 151, "symmetry": "Ag", "relative_intensity": null, "raman_active": true, "kinetic_energy": "F 86%"}, {"frequency_cm-1": 153, "symmetry": "Bg", "relative_intensity": null, "raman_active": true, "kinetic_energy": "F 55%, Ca 29%, Cr 16%"}, {"frequency_cm-1": 163, "symmetry": "Bu (⊥ b)", "relative_intensity": 2, "raman_active": false, "kinetic_energy": "F 81%"}, {"frequency_cm-1": 165, "symmetry": "Au (∥ b)", "relative_intensity": 0, "raman_active": false, "kinetic_energy": "F 83%, Cr 15%"}, {"frequency_cm-1": 168, "symmetry": "Bg", "relative_intensity": null, "raman_active": true, "kinetic_energy": "F 71%, Cr 23%"}, {"frequency_cm-1": 168, "symmetry": "Ag", "relative_intensity": null, "raman_active": true, "kinetic_energy": "Ca 78%, F 22%"}, {"frequency_cm-1": 187, "symmetry": "Ag", "relative_intensity": null, "raman_active": true, "kinetic_energy": "F 75%"}, {"frequency_cm-1": 189, "symmetry": "Bu (⊥ b)", "relative_intensity": 8, "raman_active": false, "kinetic_energy": "F 82%, Ca 17%"}, {"frequency_cm-1": 192, "symmetry": "Au (∥ b)", "relative_intensity": 2, "raman_active": false, "kinetic_energy": "F 76%, Ca 18%"}, {"frequency_cm-1": 202, "symmetry": "Ag", "relative_intensity": null, "raman_active": true, "kinetic_energy": "F 91%"}, {"frequency_cm-1": 207, "symmetry": "Au (∥ b)", "relative_intensity": 16, "raman_active": false, "kinetic_energy": "F 54%, Ca 45%"}, {"frequency_cm-1": 210, "symmetry": "Bg", "relative_intensity": null, "raman_active": true, "kinetic_energy": "F 69%, Ca 29%"}, {"frequency_cm-1": 216, "symmetry": "Bg", "relative_intensity": null, "raman_active": true, "kinetic_energy": "F 66%, Ca 30%"}, {"frequency_cm-1": 217, "symmetry": "Bu (⊥ b)", "relative_intensity": 4, "raman_active": false, "kinetic_energy": "F 67%, Ca 31%"}, {"frequency_cm-1": 220, "symmetry": "Ag", "relative_intensity": null, "raman_active": true, "kinetic_energy": "F 73%, Ca 21%"}, {"frequency_cm-1": 221, "symmetry": "Bu (⊥ b)", "relative_intensity": 0, "raman_active": false, "kinetic_energy": "F 47%, Cr 30%, Ca 23%"}, {"frequency_cm-1": 231, "symmetry": "Bu (⊥ b)", "relative_intensity": 0, "raman_active": false, "kinetic_energy": "F 94%"}, {"frequency_cm-1": 234, "symmetry": "Bg", "relative_intensity": null, "raman_active": true, "kinetic_energy": "F 90%"}, {"frequency_cm-1": 234, "symmetry": "Ag", "relative_intensity": null, "raman_active": true, "kinetic_energy": "F 80%, Ca 19%"}, {"frequency_cm-1": 237, "symmetry": "Au (∥ b)", "relative_intensity": 5, "raman_active": false, "kinetic_energy": "F 49%, Ca 40%"}, {"frequency_cm-1": 241, "symmetry": "Bu (⊥ b)", "relative_intensity": 17, "raman_active": false, "kinetic_energy": "F 74%, Ca 21%"}, {"frequency_cm-1": 248, "symmetry": "Au (∥ b)", "relative_intensity": 7, "raman_active": false, "kinetic_energy": "F 87%"}, {"frequency_cm-1": 249, "symmetry": "Bg", "relative_intensity": null, "raman_active": true, "kinetic_energy": "F 91%"}, {"frequency_cm-1": 252, "symmetry": "Au (∥ b)", "relative_intensity": 8, "raman_active": false, "kinetic_energy": "F 70%, Ca 17%"}, {"frequency_cm-1": 255, "symmetry": "Ag", "relative_intensity": null, "raman_active": true, "kinetic_energy": "F 62%, Ca 37%"}, {"frequency_cm-1": 263, "symmetry": "Bg", "relative_intensity": null, "raman_active": true, "kinetic_energy": "F 92%"}, {"frequency_cm-1": 264, "symmetry": "Au (∥ b)", "relative_intensity": 12, "raman_active": false, "kinetic_energy": "F 70%, Ca 23%"}, {"frequency_cm-1": 269, "symmetry": "Ag", "relative_intensity": null, "raman_active": true, "kinetic_energy": "F 49%, Ca 47%"}, {"frequency_cm-1": 280, "symmetry": "Bg", "relative_intensity": null, "raman_active": true, "kinetic_energy": "Ca 76%, F 19%"}, {"frequency_cm-1": 286, "symmetry": "Bu (⊥ b)", "relative_intensity": 9, "raman_active": false, "kinetic_energy": "F 75%, Cr 18%"}, {"frequency_cm-1": 287, "symmetry": "Ag", "relative_intensity": null, "raman_active": true, "kinetic_energy": "F 80%, Cr 17%"}, {"frequency_cm-1": 295, "symmetry": "Bu (⊥ b)", "relative_intensity": 22, "raman_active": false, "kinetic_energy": "F 48%, Ca 46%"}, {"frequency_cm-1": 298, "symmetry": "Bg", "relative_intensity": null, "raman_active": true, "kinetic_energy": "F 84%"}, {"frequency_cm-1": 299, "symmetry": "Au (∥ b)", "relative_intensity": 0, "raman_active": false, "kinetic_energy": "F 92%"}, {"frequency_cm-1": 299, "symmetry": "Ag", "relative_intensity": null, "raman_active": true, "kinetic_energy": "F 74%, Cr 21%"}, {"frequency_cm-1": 305, "symmetry": "Au (∥ b)", "relative_intensity": 1, "raman_active": false, "kinetic_energy": "F 66%, Ca 19%"}, {"frequency_cm-1": 308, "symmetry": "Bu (⊥ b)", "relative_intensity": 49, "raman_active": false, "kinetic_energy": "F 61%, Cr 25%"}, {"frequency_cm-1": 316, "symmetry": "Bu (⊥ b)", "relative_intensity": 12, "raman_active": false, "kinetic_energy": "F 58%, Ca 31%"}, {"frequency_cm-1": 319, "symmetry": "Bg", "relative_intensity": null, "raman_active": true, "kinetic_energy": "F 48%, Cr 28%, Ca 24%"}, {"frequency_cm-1": 331, "symmetry": "Ag", "relative_intensity": null, "raman_active": true, "kinetic_energy": "F 55%, Cr 23%, Ca 22%"}, {"frequency_cm-1": 337, "symmetry": "Ag", "relative_intensity": null, "raman_active": true, "kinetic_energy": "F 67%, Ca 18%, Cr 15%"}, {"frequency_cm-1": 337, "symmetry": "Bg", "relative_intensity": null, "raman_active": true, "kinetic_energy": "F 58%, Cr 22%, Ca 20%"}, {"frequency_cm-1": 340, "symmetry": "Au (∥ b)", "relative_intensity": 7, "raman_active": false, "kinetic_energy": "F 51%, Cr 28%, Ca 21%"}, {"frequency_cm-1": 353, "symmetry": "Bu (⊥ b)", "relative_intensity": 1, "raman_active": false, "kinetic_energy": "F 77%"}, {"frequency_cm-1": 441, "symmetry": "Bg", "relative_intensity": null, "raman_active": true, "kinetic_energy": "Cr 74%, F 25%", "motion": "stretches Cr–F"}, {"frequency_cm-1": 441, "symmetry": "Au (∥ b)", "relative_intensity": 12, "raman_active": false, "kinetic_energy": "Cr 51%, F 46%", "motion": "stretches Cr–F"}, {"frequency_cm-1": 445, "symmetry": "Bu (⊥ b)", "relative_intensity": 19, "raman_active": false, "kinetic_energy": "F 83%, Cr 16%", "motion": "stretches Cr–F"}, {"frequency_cm-1": 450, "symmetry": "Au (∥ b)", "relative_intensity": 3, "raman_active": false, "kinetic_energy": "F 62%, Cr 36%", "motion": "stretches Cr–F"}, {"frequency_cm-1": 470, "symmetry": "Au (∥ b)", "relative_intensity": 5, "raman_active": false, "kinetic_energy": "F 90%", "motion": "stretches Cr–F"}, {"frequency_cm-1": 474, "symmetry": "Bg", "relative_intensity": null, "raman_active": true, "kinetic_energy": "F 96%", "motion": "stretches Cr–F"}, {"frequency_cm-1": 475, "symmetry": "Ag", "relative_intensity": null, "raman_active": true, "kinetic_energy": "F 90%", "motion": "stretches Cr–F"}, {"frequency_cm-1": 490, "symmetry": "Bg", "relative_intensity": null, "raman_active": true, "kinetic_energy": "F 93%", "motion": "stretches Cr–F"}, {"frequency_cm-1": 506, "symmetry": "Bu (⊥ b)", "relative_intensity": 82, "raman_active": false, "kinetic_energy": "F 64%, Cr 33%", "motion": "stretches Cr–F"}, {"frequency_cm-1": 518, "symmetry": "Ag", "relative_intensity": null, "raman_active": true, "kinetic_energy": "F 79%, Cr 21%", "motion": "stretches Cr–F"}, {"frequency_cm-1": 519, "symmetry": "Bu (⊥ b)", "relative_intensity": 78, "raman_active": false, "kinetic_energy": "F 80%, Cr 20%", "motion": "stretches Cr–F"}, {"frequency_cm-1": 522, "symmetry": "Ag", "relative_intensity": null, "raman_active": true, "kinetic_energy": "F 74%, Cr 25%", "motion": "stretches Cr–F"}, {"frequency_cm-1": 554, "symmetry": "Bg", "relative_intensity": null, "raman_active": true, "kinetic_energy": "F 72%, Cr 28%", "motion": "stretches Cr–F"}, {"frequency_cm-1": 562, "symmetry": "Au (∥ b)", "relative_intensity": 100, "raman_active": false, "kinetic_energy": "F 68%, Cr 31%", "motion": "stretches Cr–F"}, {"frequency_cm-1": 564, "symmetry": "Ag", "relative_intensity": null, "raman_active": true, "kinetic_energy": "F 64%, Cr 34%", "motion": "stretches Cr–F"}, {"frequency_cm-1": 569, "symmetry": "Au (∥ b)", "relative_intensity": 14, "raman_active": false, "kinetic_energy": "F 78%, Cr 21%", "motion": "stretches Cr–F"}, {"frequency_cm-1": 582, "symmetry": "Bu (⊥ b)", "relative_intensity": 7, "raman_active": false, "kinetic_energy": "F 72%, Cr 28%", "motion": "stretches Cr–F"}, {"frequency_cm-1": 600, "symmetry": "Ag", "relative_intensity": null, "raman_active": true, "kinetic_energy": "F 89%", "motion": "stretches Cr–F"}, {"frequency_cm-1": 613, "symmetry": "Bu (⊥ b)", "relative_intensity": 51, "raman_active": false, "kinetic_energy": "F 85%", "motion": "stretches Cr–F"}, {"frequency_cm-1": 619, "symmetry": "Au (∥ b)", "relative_intensity": 0, "raman_active": false, "kinetic_energy": "F 92%", "motion": "stretches Cr–F"}, {"frequency_cm-1": 620, "symmetry": "Bg", "relative_intensity": null, "raman_active": true, "kinetic_energy": "F 93%", "motion": "stretches Cr–F"}, {"frequency_cm-1": 664, "symmetry": "Bg", "relative_intensity": null, "raman_active": true, "kinetic_energy": "F 62%, Cr 37%", "motion": "stretches Cr–F"}]}, "structure": {"cell": {"a": 5.44, "b": 10.102, "c": 7.498, "beta": 109.72}, "sites": [["Ca", "4e", 0.0312, 0.0204, 0.2551], ["Cr", "4e", 0.3919, 0.2459, 0.5996], ["F", "4e", 0.105, 0.122, 0.5556], ["F", "4e", 0.1466, 0.1123, 0.004], ["F", "4e", 0.3266, 0.6399, 0.362], ["F", "4e", 0.3617, 0.2007, 0.3412], ["F", "4e", 0.3844, 0.603, 0.8074]], "relaxed_in": "r²SCAN+U (U = 1 eV on Cr)", "starting_structure": "a calculated one from the Alexandria database"}, "ground_state": {"method": "r²SCAN+U", "program": "dft", "energy_above_hull_meV_per_atom": 9, "magnetic_order": "ferromagnetic", "kind_of_order_is_decided_in_this_method": false}, "notes_on_the_results": {"notes": ["The second strongest line, at 506 cm⁻¹, is 82% as strong as the strongest, so a small error could make them change places.", "The Born charges, as means over directions and each element's atoms, are 2.51 for Ca, 3.18 for Cr and −1.14 for F. A line's dipole needn't follow from the mean Born charges, since their principal values run from −2.18 to −0.48 for F.", "The remaining notes are on the crystal's structure and ground state.", "The magnetic order is undecided, since the lowest states are too close to rank with confidence.", "The gap depends on the order: in r²SCAN+U and on the same k-points, another state, with opposed spins and no net moment, has a gap that is 0.46 eV wider."]}, "run_times": {"this_property": ["r²SCAN+U finite-difference Γ-point phonons with their ground state (28 atoms, 36 k-points, spin-polarised): 18 min on 16 vCPUs (Intel Xeon).", "r²SCAN+U single point with Berry-phase polarisation, 43 runs (28 atoms, 45 k-points, spin-polarised): 16 s to 1.8 min each on 16 vCPUs, summing to 29 min.", "HSE06 single point (28 atoms, 6 k-points, spin-polarised): 22 s on 16 vCPUs (Intel Xeon).", "HSE06 DFPT permittivity and Born charges with their ground state (28 atoms, 6 k-points, further k-points of its own for the field's response, spin-polarised): 13 min on 16 vCPUs (Intel Xeon).", "Together these used 16 vCPU-hours."]}}